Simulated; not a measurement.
{"formula": "Ba4Ir3O10", "space_group": "P2_1/c", "property": "dielectric response", "method": {"name": "PBEsol+U (U = 2.5 eV on Ir) perturbation theory, at 0 K", "program": "dft", "known_error": "In our tests of PBEsol on magnetic insulators, nearly all with a U, the electronic permittivity was typically 17% above the measured one (17 crystals, whose mean errors ran from 5 to 40%), and the static one typically 15% off, mostly too high, and at worst by about 43% (19, many measured at room temperature), but no tested crystal had a moment on a 4d or 5d metal."}, "notes": ["HSE06, or a U, can also open a gap in a crystal that is really a metal, and an insulator's response then doesn't apply to it.", "The remaining notes are on the crystal's structure and ground state.", "Without a U, r²SCAN can turn an insulating oxide or halide with moments into a metal.", "r²SCAN can give a metal moments that are too large, or that the real one lacks, and can choose the wrong order."], "caution": "The crystal's structure or ground state is in some doubt; see the notes after the results.", "structure": {"cell": {"a": 7.274, "b": 13.117, "c": 5.786, "beta": 112.56}, "sites": [["Ba", "4e", 0.0833, 0.1374, 0.5354], ["Ba", "4e", 0.4843, 0.1103, 0.2381], ["Ir", "2a", 0, 0, 0], ["Ir", "4e", 0.2412, 0.6499, 0.6332], ["O", "4e", 0.0741, 0.151, 0.0224], ["O", "4e", 0.2224, 0.5256, 0.8393], ["O", "4e", 0.2114, 0.5416, 0.3662], ["O", "4e", 0.2367, 0.7273, 0.9318], ["O", "4e", 0.4695, 0.1491, 0.7296]], "relaxed_in": "r²SCAN", "starting_structure": "a measured one from the Crystallography Open Database"}, "values": {"static_permittivity": null, "electronic_permittivity": null, "ionic_permittivity": null, "refractive_index": null, "principal_refractive_indices": null, "birefringence": null, "reflectance_below_the_gap": null, "electronic_polarisability_Å3_per_formula_unit": null, "static_permittivity_tensor": null, "electronic_permittivity_tensor": null, "born_charges_e": null, "infrared_active_frequencies_cm-1": null, "permittivity_that_each_adds": null, "other_optical_frequencies_cm-1": null, "highest_polar_longitudinal_frequency_cm-1": null}, "ground_state": {"method": "r²SCAN", "program": "dft", "energy_above_hull_meV_per_atom": 0, "magnetic_order": "ferromagnetic", "kind_of_order_is_decided_in_this_method": false}, "notes_on_the_results": {"notes": ["No permittivity is given. In r²SCAN the gap is under 0.3 eV, so the crystal was relaxed again in PBEsol+U, with a U of 2.5 eV on Ir. These results are for that crystal, and the structure that is given is the one from which it began. The new cell is 2.3% smaller. In PBEsol+U the crystal has no gap, so it screens a steady field completely.", "The crystal has no gap in r²SCAN, and a separate run found one of 0.68 eV in HSE06. In our tests on eight semiconductors of Ru or Ir, HSE06's gaps were 0.3 eV wider than measured on average, and r²SCAN's were the nearer in six. That gap is without spin–orbit coupling, which could narrow or close it.", "The remaining notes are on the crystal's structure and ground state.", "The magnetic order is undecided, since the lowest states are too close to rank with confidence.", "Spin–orbit coupling takes the ground state's largest spin moment from 0.21 to 0.08 μB."]}, "run_times": {"this_property": ["PBEsol+U single point, 6 runs (34 atoms, 24 k-points, spin-polarised): 39 to 52 s each on 4 vCPUs (AMD EPYC), summing to 4.7 min.", "PBEsol+U single point (34 atoms, 210 k-points, spin-polarised): 2.4 min on 16 vCPUs (AMD EPYC).", "PBEsol+U search for the lowest filling of the orbitals (34 atoms, 6 k-points, spin-polarised, light settings): 81 s on 4 vCPUs (AMD EPYC).", "PBEsol+U relaxation (34 atoms, 80 k-points, spin-polarised, 9 steps): 14 min on 16 vCPUs (AMD EPYC).", "PBEsol+U single point with band energies, 2 runs (34 atoms, 210 k-points, spin-polarised): 3.8 min (bands at 40 k-points) and 6.5 min (bands at 162 k-points) on 16 vCPUs (AMD EPYC).", "Together these used 7.4 vCPU-hours."]}}